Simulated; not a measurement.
{"formula": "RbSmO2", "space_group": "R-3m", "property": "band gap", "method": {"name": "HSE06, without phonons or spin–orbit coupling", "program": "our DFT code"}, "notes": ["Real 4f levels can lie within the gap, and absorb light below it.", "Coordinates of k are in the reciprocal axes of the conventional cell.", "The remaining notes are on the crystal's structure and ground state.", "Sm is calculated as trivalent, with its 4f electrons held in the core, so their moment and levels are left out. Its PAW file is pslibrary's, regenerated with an added f projector that was set by agreement with VASP."], "structure": {"cell": {"a": 3.582, "c": 19.619}, "sites": [["Rb", "3a", 0, 0, 0], ["Sm", "3b", 0, 0, 0.5], ["O", "6c", 0, 0, 0.2267]], "relaxed_in": "r²SCAN", "starting_structure": "a measured one from the Crystallography Open Database"}, "values": {"band_gap_eV": 4.93, "gap_type": "indirect", "valence_top_at": "Γ", "conduction_bottom_at": "zone-boundary point k = (0, 0.5, 1)", "least_direct_gap_eV": 5.04, "least_direct_gap_at": "zone-boundary point k = (0, 0.5, 1)"}, "ground_state": {"method": "r²SCAN", "program": "our DFT code", "energy_above_hull_meV_per_atom": 0, "band_gap_eV": 3.93, "magnetic_order_without_4f_moments": "none"}, "notes_on_the_results": {"on_the_method": {"known_error": "In our tests on crystals other than halides to which it gave 4 to 6 eV, HSE06 missed 14 measured band gaps by 0.4 eV on average, nearly always too narrow, and 28 edges of absorption by as much, either way."}}, "run_times": {"this_property": ["Our DFT code, HSE06 single point with band energies (4 atoms, 81 k-points, bands at 5 k-points): 22 s on 16 vCPUs (AMD EPYC)."]}}